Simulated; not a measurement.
{"formula": "HfO2", "space_group": "Pca2_1", "property": "a dopant's or impurity's charge states, levels and formation energy", "of": {"defect": "Mg on Hf's site"}, "series": ["Guests on Hf's site in HfO2 (Pca2_1)", "Mg on Hf's site in different crystals"], "results": {"r²SCAN": {"method": {"name": "r²SCAN supercell at one k-point, searched from several starting structures in PBEsol, corrected for its size, and set against HSE06's band edges, with the energies of the states that are stable or nearly so from a larger supercell of 192 atoms", "program": "VASP 6.6.1 for the supercells and the alignment of the band edges, and our DFT code for the host's permittivities, gap in HSE06 and competing phases, with our own scripts for the search, the relaxations and the size correction", "known_error": "As it's run here, against 16 measured levels of s and p elements on a site (12 in Si or Ge), this method was 0.09 eV off on average, or 7% of the gap (34% at worst), where guessing mid-gap is 31% off. That passed our mark. It gave no value for 2 more. The tests of the method as it's run here weren't blind: the calculation, and our rules for which values count, were refined after results on those cases had been seen, though nothing was fitted to them. Formation energies were checked only for 8 interstitial 3d metals in Si, and were 0.43 eV (16%) from measured ones on average, and mostly too low.", "formation_energies": "They are VASP's, all lowered by 0.09 eV, which is our DFT code's difference from it on single points at a charge of −2, each with its own elements. That is because VASP's PAW files here are lighter."}, "values": {"host_band_gap_in_HSE06_eV": 6.08, "stable_charges": [0, -2], "further_charges_may_be_stable": true, "transition_levels": [{"charges": "0/-2", "above_valence_band_eV": 1.22, "below_conduction_band_eV": 4.86}], "formation_energy_with_fermi_level_at_valence_band_top_eV": {"0": 3.19, "-1": 4.51, "-2": 5.62}, "formation_energy_with_fermi_level_in_mid_gap_eV": -0.46, "growth_for_these_energies": {"favours_the_defect": "most", "chemical_potentials_from_elements_at_0_K_eV": {"Mg": -4.85, "Hf": -9.15}, "in_equilibrium_with": ["O₂ gas at 1000 K and 1 bar", "solid MgO from the Materials Project"]}, "capture_of_a_carrier": {"charge_before": 0, "captures": "electron", "zero_phonon_line_eV": 4.76, "relaxation_energy_eV": 3.92, "classical_barrier_to_nonradiative_capture_eV": 0.04, "emission_peak_if_radiative_eV": null, "emission_width_at_300_K_eV": null}}, "bader_charges": {"method": "Bader's partition of r²SCAN's density in our DFT code, on VASP's structures and spins, in units of e. They are usually much smaller than formal charges.", "by_the_cell's_charge": {"+1": {"guest": 1.77, "atom_that_it_replaces": 2.74, "nearest_neighbours": [{"element": "O", "count": 6, "mean_charge": -1.22, "in_the_perfect_crystal": -1.37}]}, "0": {"guest": 1.77, "atom_that_it_replaces": 2.74, "nearest_neighbours": [{"element": "O", "count": 7, "mean_charge": -1.22, "in_the_perfect_crystal": -1.37}]}, "−2": {"guest": 1.78, "atom_that_it_replaces": 2.74, "nearest_neighbours": [{"element": "O", "count": 7, "mean_charge": -1.39, "in_the_perfect_crystal": -1.37}]}}}, "second_code": {"method": "Our DFT code repeated the stable states in r²SCAN as single points on VASP's structures and spins, with its own PAW files and its own energies of the elements. It then searched each for a lower electronic state, with the spin free and the atoms held. The structures, the band edges, any change in a larger supercell and any hydrogen-like estimate are taken from the first calculation, so those aren't checked.", "levels_above_valence_band": {"(0/−2)": {"VASP_eV": 1.22, "dft_eV": 1.25, "difference_as_percent_of_the_gap": 0.4}}, "formation_energy_from_the_elements_in_mid_gap": {"VASP_eV": 3.93, "dft_eV": 3.84, "difference_as_percent": -2.2}, "search_by_charge": {"+1": "It found no state more than 0.05 eV lower.", "0": "It found no state more than 0.05 eV lower.", "−2": "It found no state more than 0.05 eV lower."}}, "g0w0": {"method": "Our DFT code ran G₀W₀ from r²SCAN, without spin–orbit coupling, on the host's own cell, with a k-mesh of 3×3×3, and on the defect's closed shells, with the supercell's 96 sites and one k-point. A closed shell's quasiparticle gives the level with the atoms held, and our own code corrects that for the cell's size, taking its charge as a point. VASP's energy of the relaxation that follows is added where an electron leaves, and subtracted where one arrives. A level that takes several electrons at once is the mean of its steps. These levels weren't converged in the cell's size or checked against measurements, and a d or f level can depend strongly on the functional from which G₀W₀ starts.", "host's_gap_eV": 6.45, "levels": {"(0/−2)": {"r²SCAN's_level_as_percent_of_HSE06's_gap": 20, "no_value_in_G₀W₀": "Some of the charge went to a band."}}}}, "HSE06": {"method": {"name": "HSE06 supercell at one k-point, with the atoms relaxed from where r²SCAN left them after a search in PBEsol, and corrected for its size, with r²SCAN's changes of energy in a larger supercell of 192 atoms", "program": "Our DFT code, after the semilocal runs in VASP 6.6.1, with our own scripts for the search, the relaxations and the size correction", "known_error": "As it's run here, against 18 measured levels of s and p elements on a site (13 in Si or Ge), this method was 0.08 eV off on average, or 9% of the gap (36% at worst), and mostly too high, where guessing mid-gap is 32% off. That passed our mark. The tests of the method as it's run here weren't blind: the calculation, and our rules for which values count, were refined after results on those cases had been seen, though nothing was fitted to them."}, "values": {"host_band_gap_eV": 6.09, "stable_charges": null, "transition_levels": [{"charges": "+1/0", "above_valence_band_eV": null, "below_conduction_band_eV": null}, {"charges": "0/-2", "above_valence_band_eV": 1.4, "below_conduction_band_eV": 4.7}]}}, "DD-RSH-CAM": {"method": {"name": "DD-RSH-CAM supercell at one k-point, with the atoms relaxed from where r²SCAN left them after a search in PBEsol, and corrected for its size, with r²SCAN's changes of energy in a larger supercell of 192 atoms", "program": "Our DFT code, after the semilocal runs in VASP 6.6.1, with our own scripts for the search, the relaxations and the size correction", "known_error": "As it's run here, against 16 measured levels of s and p elements on a site (13 in Si or Ge), this method was 0.10 eV off on average, or 10% of the gap (42% at worst), and mostly too high, where guessing mid-gap is 31% off. That passed our mark. It gave no value for 2 more. The tests of the method as it's run here weren't blind: the calculation, and our rules for which values count, were refined after results on those cases had been seen, though nothing was fitted to them."}, "values": {"host_band_gap_eV": 7.12, "stable_charges": null, "transition_levels": [{"charges": "+1/0", "above_valence_band_eV": null, "below_conduction_band_eV": null}, {"charges": "0/-2", "above_valence_band_eV": 2.13, "below_conduction_band_eV": 5.0}]}}}, "formation_energy_from_the_elements_in_mid_gap": {"about": "The guest comes from its element at 0 K, and any atom that it replaces returns to its own, so no compound limits their chemical potentials. The Fermi level is in the middle of HSE06's gap, and each method has its own lowest charge there. The elements have r²SCAN's structures and magnetic orders in each method, but for weak moments and moves worth under 0.05 eV, and any change that r²SCAN found in a larger supercell is added in each. Unless it's noted otherwise, the r²SCAN and rev-vdW-DF2 values are VASP's, shifted by our DFT code's difference from it on single points in r²SCAN. The HSE06 value comes from the same code and supercells as its levels, with no dispersion forces. The rev-vdW-DF2 value comes from single points in VASP on r²SCAN's structures and spins, at each charge within 0.5 eV of the lowest in r²SCAN. HSE06's and rev-vdW-DF2's formation energies haven't been checked against measurements. HSE06's value rests on elemental Hf, and a hybrid is poorly suited to a metal with partly filled d bands.", "r²SCAN": {"program": "VASP, shifted towards our DFT code", "charge": -2, "energy_eV": 3.84}, "HSE06": {"program": "our DFT code", "charge": -2, "energy_eV": 4.04, "by_charge_with_fermi_level_at_valence_band_top_eV": {"0": 7.34, "−2": 10.13}}, "rev-vdW-DF2": {"program": "VASP, shifted towards our DFT code", "charge": -2, "energy_eV": 3.48}, "agreement": {"on_the_sign": "they agree", "spread_eV": 0.56, "spread_as_percent_of_the_mean_size": 15}}, "explaining_quantities": {"about": "These are for the first supercell, and the charges that came out stable, except those whose energy is only an estimate. Each functional relaxes from the last one's structure, and stops once it's predicted to gain under 8 meV more (16 in r²SCAN, after its first step), so distances may be a few hundredths of an Å off its own minimum, or still the last one's. One k-point can split bonds that should be equal, by as much as 6% for a soft centre in a narrow gap, and so a splitting of that size doesn't show a real distortion. A guest's move off its site may be false too. Orbitals are Kohn–Sham ones at the supercell's one k-point, which misses the band edges, and count from that functional's own valence-band top with no correction for the cell's charge, so they aren't transition levels. The nearest atoms needn't all be bonded.", "host_band_edges_on_r²SCAN's_structure_with_the_mean_potentials_aligned": {"r²SCAN": {"valence_band_top_eV": 0.0, "conduction_band_bottom_eV": 4.9}, "HSE06": {"valence_band_top_eV": -0.73, "conduction_band_bottom_eV": 5.36}}, "host_static_permittivity_in_r²SCAN_principal_values": [19.2, 22.0, 23.7], "r²SCAN": {"moments_and_shares": "within VASP's atomic spheres", "nearest_atoms_of_the_replaced_atom_Å": {"O": [2.03, 2.11, 2.13, 2.13, 2.14, 2.23, 2.26]}, "by_charge": {"+1": {"is_settled": false, "nearest_atoms_Å": {"O": [1.99, 2.05, 2.06, 2.07, 2.1, 2.32, 2.5]}, "guest_off_its_site_Å": 0.34, "largest_move_of_a_host_atom_Å": 1.32, "the_cell's_moment_μB": 1, "moment_on_the_guest_μB": 0.0, "highest_filled_orbital": {"eV": -0.08, "percent_on_the_guest": 0}, "lowest_empty_orbital": {"eV": 0.78, "percent_on_the_guest": 0}}, "0": {"nearest_atoms_Å": {"O": [1.97, 1.98, 2.05, 2.17, 2.23, 2.3, 2.4]}, "guest_off_its_site_Å": 0.3, "largest_move_of_a_host_atom_Å": 0.92, "the_cell's_moment_μB": 0, "highest_filled_orbital": {"eV": -0.03, "percent_on_the_guest": 0}, "lowest_empty_orbital": {"eV": 3.73, "percent_on_the_guest": 0}}, "-2": {"no_atom_moved_in_this_functional": true, "nearest_atoms_Å": {"O": [2.06, 2.13, 2.16, 2.18, 2.27, 2.29, 2.48]}, "guest_off_its_site_Å": 0.1, "largest_move_of_a_host_atom_Å": 0.15, "the_cell's_moment_μB": 0, "highest_filled_orbital": {"eV": 0.01, "percent_on_the_guest": 0}, "lowest_empty_orbital": {"eV": 5.02, "percent_on_the_guest": 0}}}}, "HSE06": {"moments_and_shares": "Hirshfeld's and Voronoi's, in our DFT code", "nearest_atoms_of_the_replaced_atom_Å": {"O": [2.03, 2.11, 2.13, 2.13, 2.14, 2.23, 2.25]}, "by_charge": {"+1": {"is_settled": false, "nearest_atoms_Å": {"O": [1.98, 2.04, 2.05, 2.06, 2.11, 2.25, 2.48]}, "guest_off_its_site_Å": 0.32, "largest_move_of_a_host_atom_Å": 1.33, "the_cell's_moment_μB": 1, "moment_on_the_guest_μB": 0.01, "highest_filled_orbital": {"eV": -0.06, "percent_on_the_guest": 0}, "lowest_empty_orbital": {"eV": 2.31, "percent_on_the_guest": 0}}, "0": {"is_settled": false, "nearest_atoms_Å": {"O": [1.97, 1.97, 2.04, 2.17, 2.22, 2.3, 2.37]}, "guest_off_its_site_Å": 0.3, "largest_move_of_a_host_atom_Å": 0.97, "the_cell's_moment_μB": 0, "highest_filled_orbital": {"eV": -0.03, "percent_on_the_guest": 0}, "lowest_empty_orbital": {"eV": 5.67, "percent_on_the_guest": 0}}, "-2": {"is_settled": false, "nearest_atoms_Å": {"O": [2.05, 2.12, 2.14, 2.16, 2.26, 2.29, 2.48]}, "guest_off_its_site_Å": 0.11, "largest_move_of_a_host_atom_Å": 0.14, "the_cell's_moment_μB": 0, "highest_filled_orbital": {"eV": 0.01, "percent_on_the_guest": 0}, "lowest_empty_orbital": {"eV": 6.2, "percent_on_the_guest": 0}}}}, "DD-RSH-CAM": {"moments_and_shares": "Hirshfeld's and Voronoi's, in our DFT code", "nearest_atoms_of_the_replaced_atom_Å": {"O": [2.03, 2.11, 2.12, 2.13, 2.14, 2.23, 2.27]}, "by_charge": {"+2": {"is_settled": false, "nearest_atoms_Å": {"O": [1.94, 2.0, 2.1, 2.1, 2.29, 2.29, 2.56]}, "guest_off_its_site_Å": 0.32, "largest_move_of_a_host_atom_Å": 1.33, "the_cell's_moment_μB": 2, "moment_on_the_guest_μB": 0.01, "highest_filled_orbital": {"eV": -0.05, "percent_on_the_guest": 0}, "lowest_empty_orbital": {"eV": 3.43, "percent_on_the_guest": 0}}, "+1": {"is_settled": false, "nearest_atoms_Å": {"O": [1.98, 2.03, 2.04, 2.08, 2.13, 2.23, 2.48]}, "guest_off_its_site_Å": 0.32, "largest_move_of_a_host_atom_Å": 1.33, "the_cell's_moment_μB": 1, "moment_on_the_guest_μB": 0.0, "highest_filled_orbital": {"eV": -0.06, "percent_on_the_guest": 0}, "lowest_empty_orbital": {"eV": 3.97, "percent_on_the_guest": 0}}, "0": {"is_settled": false, "nearest_atoms_Å": {"O": [1.96, 1.97, 2.03, 2.17, 2.2, 2.32, 2.41]}, "guest_off_its_site_Å": 0.31, "largest_move_of_a_host_atom_Å": 1.0, "the_cell's_moment_μB": 0, "highest_filled_orbital": {"eV": -0.04, "percent_on_the_guest": 0}, "lowest_empty_orbital": {"eV": 6.83, "percent_on_the_guest": 1}}, "-2": {"is_settled": false, "nearest_atoms_Å": {"O": [2.05, 2.12, 2.12, 2.16, 2.25, 2.29, 2.52]}, "guest_off_its_site_Å": 0.12, "largest_move_of_a_host_atom_Å": 0.16, "the_cell's_moment_μB": 0, "highest_filled_orbital": {"eV": 0.03, "percent_on_the_guest": 0}, "lowest_empty_orbital": {"eV": 7.24, "percent_on_the_guest": 0}}}}}, "structure": {"host": {"relaxed_in": "r²SCAN", "relaxed_by": "our DFT code", "cell": {"a": 5.246, "b": 5.03, "c": 5.059}, "sites": [["Hf", "4a", 0.0325, 0.2329, 0], ["O", "4a", 0.1329, 0.4299, 0.3604], ["O", "4a", 0.2322, 0.9611, 0.75]], "starting_structure": "a calculated one from the Materials Project"}, "defect_in_r²SCAN": {"supercell_vectors_Å": [[10.492, 0.0, 0.0], [5.246, -10.06, 0.0], [5.246, 0.0, -10.118]], "the_16_nearest_atoms_from_the_guest_by_charge_Å": {"+1, not settled": [["O", -1.23, -0.78, 1.35], ["O", 1.35, 1.45, 0.53], ["O", -0.7, 1.8, -0.72], ["O", 1.31, -1.01, -1.23], ["O", -1.47, -0.87, -1.23], ["O", 1.46, -1.15, 1.39], ["O", 0.88, 1.36, 1.91], ["Hf", -0.11, -2.1, -2.39], ["O", -0.63, -3.1, -0.59], ["Hf", -2.42, -2.13, 0.11], ["O", -1.8, 1.92, 1.88], ["Hf", -0.11, -2.07, 2.58], ["O", 0.82, 1.19, -3.12], ["Hf", 2.79, -2.08, 0.1], ["O", -3.31, 1.26, -0.65], ["Hf", 2.55, 0.07, -2.59]], "0": [["O", 0.0, 1.68, -1.04], ["O", -1.44, -0.79, 1.1], ["O", 1.25, -1.17, 1.12], ["O", 1.09, -1.15, -1.48], ["O", 0.54, 1.22, 1.79], ["O", 1.5, 1.42, -1.02], ["O", -1.67, -0.82, -1.51], ["Hf", -0.35, -2.09, 2.34], ["O", -2.06, 1.9, 1.54], ["Hf", 2.23, 0.24, 2.35], ["Hf", 2.58, -2.08, -0.19], ["O", -0.87, -3.09, -0.89], ["Hf", -2.64, -2.08, -0.18], ["Hf", -0.35, -2.07, -2.68], ["Hf", 2.24, 0.16, -2.78], ["Hf", -2.94, 0.21, 2.3]], "-2": [["O", -0.93, 1.64, -0.83], ["O", -1.43, -1.05, 1.17], ["O", 0.55, 0.96, 1.85], ["O", 1.74, 0.98, -0.86], ["O", 1.24, -1.46, 1.22], ["O", 1.07, -1.48, -1.38], ["O", -1.68, -1.15, -1.42], ["O", -2.11, 1.64, 1.75], ["Hf", 2.23, -0.06, 2.44], ["Hf", 2.22, -0.06, -2.57], ["Hf", -0.35, -2.37, 2.41], ["Hf", 2.56, -2.37, -0.09], ["Hf", -0.35, -2.38, -2.57], ["Hf", -2.62, -2.39, -0.08], ["O", 0.52, 0.95, -3.38], ["Hf", -0.35, 2.61, 2.46]]}}}, "notes": {"on all the methods": ["Charges from +2 to −2 were calculated, in a supercell of 96 atoms whose images lie 10.5 Å apart. There, at one mean-value k-point, away from Γ, VASP relaxed 115 defect structures with PBEsol, and then, with r²SCAN, the best at each charge that the defect held. A relaxation stops, often at its first step in the second functional, once it is predicted to gain under 4 meV more in the first or 8 meV in the second (16 after its first step), and that gain is counted. One that runs out of steps may have up to 50 meV left. The size correction (after Kumagai and Oba) uses a static permittivity of 19 to 24 by axis. Of the structures in PBEsol, 44 began from random distortions, at charges of +2, +1, 0, −1 and −2, and 34 of these came to no usable end. Where PBEsol left other forms near the best there, the lowest few were relaxed in r²SCAN too. Last, at +1, 16 in PBEsol began with two of the host's O atoms joined, which led to a lower state at a charge of +1. That stage, with its finds carried to nearby charges, lowered the first supercell's own state by 0.53 eV at +1.", "This Mg has no valence electron left to give once the defect's charge is −2, so at 0 the further holes are on the host's atoms.", "Only the nearest neighbours are listed, so longer bonds may be left out.", "Every value leaves out spin–orbit coupling, which in r²SCAN narrows the host's gap by 0.05 eV (1%).", "The host was relaxed with its symmetry kept. On a coarser k-mesh that both codes took, VASP's gap with the supercell's PAW files differs from our DFT code's in HSE06 by −0.092 eV (−1.5%), and in DD-RSH-CAM by −0.169 eV (−2.4%). The conduction-band bottom is set by our DFT code's gap, so depths below it from VASP's cells would change by as much against VASP's own.", "DD-RSH-CAM's share of exact exchange comes from the electronic permittivity in r²SCAN, and wasn't made self-consistent. Fitted to the screening in the random-phase approximation on r²SCAN's bands, its inverse range is 1.53 Å⁻¹.", "The search can still miss a lower structure. In 91 settled defects of a random sample, twelve further random starting structures at each charge that they held lowered the least energy at some Fermi level by over 0.1 eV in 11, in r²SCAN's first supercell. The median of those falls was 0.4 eV (17% of the gap), and the largest 1.9 eV. Counting unstable charges too, 27 of 424 states fell by over 0.1 eV. This record's values include no such further random structures.", "To scale any error here, 0.1 eV is 1.6% of this crystal's gap in HSE06. The tests and other runs of ours that the methods' notes cite mostly used earlier builds of the programs."], "on r²SCAN": ["Aligned by the mean electrostatic potential, HSE06's valence-band top lies 0.73 eV below r²SCAN's, and its conduction-band bottom 0.46 eV above r²SCAN's, whose gap is 4.90 eV with the supercell's settings. Unless it is said below, a deep level stays put while those edges move, so its depth changes by that edge's shift.", "With r²SCAN, VASP also relaxed the states that are stable or nearly so in a larger supercell, of 192 atoms whose images lie 14.3 Å apart, and corrected them likewise. That changed their energies by +0.02 eV at +1, −0.02 eV at 0, +0.01 eV at −1 and +0.03 eV at −2. The results include those changes, while the structures and the relaxation that follows a capture are the first cell's. Any other charge takes the change of the nearest one that was repeated. Counting from the valence-band top, the first cell alone gave (+1/0) at 0.49 eV; (0/−2) at 1.20 eV. Not all of that is settled.", "The level (0/−2) takes more than one electron at once (negative U), and there the charge −1 lies 0.10 eV higher.", "At a charge of −2, it has 7 O at 2.06 to 2.48 Å, where Hf had 7 O at 2.03 to 2.24 Å. At a charge of 0, it has 7 O at 1.97 to 2.40 Å, where Hf had 7 O at 2.03 to 2.24 Å, and lies 0.3 Å off the site, and one O atom has moved 0.9 Å off its site, and two O have formed a bond of 1.52 Å. At a charge of +1, with one unpaired electron and 53% of the atoms' spin on one O, it has 6 O at 1.99 to 2.32 Å, where Hf had 7 O at 2.03 to 2.24 Å (of which 1 O is now 2.50 Å away), and lies 0.3 Å off the site, and one O atom has moved 1.3 Å off its site, and two O have formed a bond of 1.46 Å.", "At a charge of 0 the defect can capture an electron from the conduction-band bottom, which frees 4.76 eV. The atoms then move, by 5.5 amu^½ Å in mass-weighted distance, and give 3.92 eV to phonons, so the emission peaks at 0.84 eV. Of that relaxation, 0.30 eV is the correction for the cell's size, mostly for the ions' polarisation beyond it. The motion and its forces are only those within the cell. By the forces that set off that motion, the phonons' mean energy is 68 meV, and so the Huang–Rhys factor is 58. That makes the band 1.21 eV wide at half its height in the cold, and 1.30 eV at 300 K. The two states' parabolas cross 0.04 eV up, which is the classical barrier to capture without light. Any error in HSE06's gap passes into these energies. This capture is at the level (0/−1), 1.32 eV above the valence-band top and 4.76 eV below the conduction-band bottom. That isn't among the levels above, since the state at a charge of −1 misses being stable by 0.10 eV where it comes nearest. In that state, with one unpaired electron and 55% of the atoms' spin on one O, it has 7 O at 2.07 to 2.52 Å, where Hf had 7 O at 2.03 to 2.24 Å. Stiff modes rule the phonons' mean energy, so the Huang–Rhys factor is a lower bound. By these energies so much of what the capture frees goes to phonons that it would hardly give light, so its peak and width are only for information. The electron is taken from its band's edge, though by this method it first traps itself in this crystal, by 0.36 eV, which would lower the zero-phonon line by as much. In our tests of an earlier version of this method in GaN, emission peaks were 0.15 to 0.9 eV too low, or 4 to 26% of its gap.", "At a charge of +1, but for the move of the valence-band top to HSE06's, holes are bound hardly more deeply than in the perfect crystal, if at all, and may lie on the host. So that charge isn't counted. Whether a charge more positive than 0 is stable isn't known, since that turns on an energy that this method can't give.", "These numbers aren't settled, and are only for information. With the Fermi level at the valence-band top, the formation energy came out at 3.23 eV at a charge of +2 and 2.73 eV at +1. Counted from the valence-band top, the runs put the level (+1/0) at 0.45 eV.", "O₂ is taken as no richer than at 1000 K and 1 bar, and all else is at 0 K. With the Fermi level less than 3.27 eV below the conduction-band bottom its energy is below zero, so it would form until it had pushed the Fermi level back.", "HSE06 often makes so wide a gap too narrow, by a few tenths of an eV or, in the widest, by over 2 eV, so levels may lie further from one edge or both than is given, and one just inside the true gap may be missed. The edges' error also passes into the formation energies of charged states, and of those with a shallow or localised carrier.", "The chemical potentials rest on energies at 0 K in r²SCAN, by our DFT code, of the elements, the host and any competing phases, each relaxed within its symmetry and searched for lower magnetic states in small cells. Those phases were picked from lists of known and predicted crystals by earlier calculations and learned potentials' estimates, so one may have been missed. Unmeasured cells that seem to be only the host with a little of the guest weren't counted.", "Between the charges +1 and 0 this Mg's Bader charge changes by only 0.01 e, so the carriers that make that difference probably lie mostly on the host's atoms.", "Between the charges 0 and −2 this Mg's Bader charge changes by only 0.01 e, so the carriers that make that difference probably lie mostly on the host's atoms."], "on HSE06": ["Our DFT code then relaxed the perfect cell and five of the defect's structures in HSE06, on the same lattice. The perfect cell's atoms moved by up to 0.01 Å, which gained 0.01 eV, and the defect's structures were given the same moves beforehand. The valence-band top and the gap of 6.09 eV are HSE06's by our DFT code for the crystal's own cell, whose atoms were relaxed likewise, but on a k-mesh and with its symmetry kept. That widened the gap by 0.01 eV.", "The study in r²SCAN has these doubts. At a charge of +1, but for the move of the valence-band top to HSE06's, holes are bound hardly more deeply than in the perfect crystal, if at all, and may lie on the host. So that charge isn't counted. Whether a charge more positive than 0 is stable isn't known, since that turns on an energy that this method can't give. The hybrid started only from its structures, so a level beside a charge of +1 isn't settled here either.", "At each structure's end our DFT code searched for a lower electronic state, with the net spin free. The atoms were held in that search, so it can miss a state that is lower only once they have moved. For the states that count it found none more than 0.03 eV lower.", "With r²SCAN, VASP also relaxed the states that are stable or nearly so in a larger supercell, of 192 atoms whose images lie 14.3 Å apart, and corrected them likewise. That changed their energies by +0.02 eV at +1, −0.02 eV at 0, +0.01 eV at −1 and +0.03 eV at −2. HSE06 wasn't run in that cell, and its energies at those charges are given the same changes. Any other charge takes the change of the nearest one that was repeated.", "As the Fermi level rises through the gap, the defect's charge seems to go from +1 to 0, then −2. (+1/0) isn't settled, and came out 0.43 eV above the valence-band top and 5.67 eV below the conduction-band bottom. (0/−2) lies 1.40 eV above the valence-band top and 4.70 eV below the conduction-band bottom. It takes more than one electron at once (negative U), and there the charge −1 lies 0.29 eV higher.", "Counting from the valence-band top, the study from r²SCAN's energies, in HSE06's gap of 6.08 eV on r²SCAN's structure, has (+1/0) at 0.45 eV; (0/−2) at 1.22 eV. Not all of that study's levels are settled.", "At a charge of −2, it has 7 O at 2.05 to 2.48 Å, where Hf had 7 O at 2.03 to 2.24 Å. At a charge of 0, it has 7 O at 1.97 to 2.37 Å, where Hf had 7 O at 2.03 to 2.24 Å, and lies 0.3 Å off the site, and one O atom has moved 1.0 Å off its site, and two O have formed a bond of 1.46 Å. At a charge of +1, with one unpaired electron and 73% of the atoms' spin on one O, it has 6 O at 1.98 to 2.25 Å, where Hf had 7 O at 2.03 to 2.24 Å (of which 1 O is now 2.48 Å away), and lies 0.3 Å off the site, and one O atom has moved 1.3 Å off its site, and two O have formed a bond of 1.44 Å.", "The defect's own relaxation in HSE06 gained 0.19 eV at +2, 0.09 eV at +1, 0.05 eV at 0, 0.10 eV at −1 and 0.01 eV at −2.", "The following capture's numbers are only for information, and aren't settled, since one of its two states isn't counted as stable. At a charge of 0 the defect can capture an electron from the conduction-band bottom, which frees 4.40 eV. The atoms then move, by 5.6 amu^½ Å in mass-weighted distance, and give 4.27 eV to phonons, so the emission peaks at 0.13 eV. Of that relaxation, 0.30 eV is the correction for the cell's size, mostly for the ions' polarisation beyond it. The motion and its forces are only those within the cell. By the forces that set off that motion, the phonons' mean energy is 55 meV, and so the Huang–Rhys factor is 78. That makes the band 1.14 eV wide at half its height in the cold, and 1.29 eV at 300 K. The two states' parabolas cross 0.00 eV up, which is the classical barrier to capture without light. Any error in HSE06's gap passes into these energies. This capture is at the level (0/−1), 1.69 eV above the valence-band top and 4.40 eV below the conduction-band bottom. That isn't among the levels above, since the state at a charge of −1 misses being stable by 0.29 eV where it comes nearest. In that state, with one unpaired electron and 78% of the atoms' spin on one O, it has 7 O at 2.08 to 2.51 Å, where Hf had 7 O at 2.03 to 2.24 Å.", "HSE06 often makes so wide a gap too narrow, by a few tenths of an eV or, in the widest, by over 2 eV, so levels may lie further from one edge or both than is given, and one just inside the true gap may be missed.", "The search can miss holes that are trapped on separate anions, and the hybrid was given a further start for them only where its notes say so, on one choice of atoms. So a state with several holes may lie lower than any here, by some tenths of an eV or more, which would move or add levels on the valence band's side."], "on DD-RSH-CAM": ["Our DFT code then relaxed the perfect cell and five of the defect's structures in DD-RSH-CAM, on the same lattice. The perfect cell's atoms moved by up to 0.01 Å, which gained 0.03 eV, and the defect's structures were given the same moves beforehand. The valence-band top and the gap of 7.12 eV are DD-RSH-CAM's by our DFT code for the crystal's own cell, whose atoms were relaxed likewise, but on a k-mesh and with its symmetry kept. That widened the gap by 0.03 eV. DD-RSH-CAM's share of exact exchange falls from 100% at short range to 21% at long range, which is the inverse of the crystal's electronic permittivity, and is half way between at 0.3 Å. Where a band edge is made of d levels whose shell isn't full, DD-RSH-CAM's gap can be far too wide: by 1 to 3 eV in the monoxides from MnO to NiO (Liu et al., 2020, J. Phys.: Condens. Matter 32, 015502). In our tests it is 0.7 eV too wide in TiO₂, whose shell is empty, and in LiCoO₂, whose cobalt has no moment, it is 6.5 eV where HSE06 gives 4.2.", "The study in r²SCAN has these doubts. At a charge of +1, but for the move of the valence-band top to HSE06's, holes are bound hardly more deeply than in the perfect crystal, if at all, and may lie on the host. So that charge isn't counted. Whether a charge more positive than 0 is stable isn't known, since that turns on an energy that this method can't give. The hybrid started only from its structures, so a level beside a charge of +1 isn't settled here either.", "At a charge of +2 the last holes include some on the host's atoms, up to 4.5 Å from the guest. Their level of 0.84 eV is hardly deeper, if at all, than that of a hole in the perfect crystal, which we estimate at 1.14 eV. So that charge isn't counted. Whether a charge more positive than +1 is stable isn't known.", "At each structure's end our DFT code searched for a lower electronic state, with the net spin free. The atoms were held in that search, so it can miss a state that is lower only once they have moved. For the states that count it found none more than 0.03 eV lower.", "With r²SCAN, VASP also relaxed the states that are stable or nearly so in a larger supercell, of 192 atoms whose images lie 14.3 Å apart, and corrected them likewise. That changed their energies by +0.02 eV at +1, −0.02 eV at 0, +0.01 eV at −1 and +0.03 eV at −2. DD-RSH-CAM wasn't run in that cell, and its energies at those charges are given the same changes. Any other charge takes the change of the nearest one that was repeated.", "As the Fermi level rises through the gap, the defect's charge seems to go from +2 to +1, then 0, then −2. (+2/+1) isn't settled, and came out 0.84 eV above the valence-band top and 6.28 eV below the conduction-band bottom. (+1/0) isn't settled, and came out 1.25 eV above the valence-band top and 5.87 eV below the conduction-band bottom. (0/−2) lies 2.13 eV above the valence-band top and 5.00 eV below the conduction-band bottom. It takes more than one electron at once (negative U), and there the charge −1 lies 0.13 eV higher.", "Counting from the valence-band top, the study from r²SCAN's energies, in HSE06's gap of 6.1 eV, has (+1/0) at 0.45 eV; (0/−2) at 1.22 eV. That puts (+1/0) 5.63 eV and (0/−2) 4.86 eV below HSE06's conduction-band bottom. Not all of that study's levels are settled.", "At a charge of −2, it has 6 O at 2.05 to 2.29 Å, where Hf had 7 O at 2.03 to 2.25 Å (of which 1 O is now 2.52 Å away). At a charge of 0, it has 7 O at 1.96 to 2.41 Å, where Hf had 7 O at 2.03 to 2.25 Å, and lies 0.3 Å off the site, and one O atom has moved 1.0 Å off its site, and two O have formed a bond of 1.45 Å. At a charge of +1, with one unpaired electron and 83% of the atoms' spin on one O, it has 6 O at 1.98 to 2.23 Å, where Hf had 7 O at 2.03 to 2.25 Å (of which 1 O is now 2.48 Å away), and lies 0.3 Å off the site, and one O atom has moved 1.3 Å off its site, and two O have formed a bond of 1.44 Å. At a charge of +2, with two unpaired electrons and 80% of the atoms' spin on two O, it has 6 O at 1.94 to 2.29 Å, where Hf had 7 O at 2.03 to 2.25 Å (of which 1 O is now 2.56 Å away), and lies 0.3 Å off the site, and one O atom has moved 1.3 Å off its site, and two O have formed a bond of 1.44 Å.", "The defect's own relaxation in DD-RSH-CAM gained 0.40 eV at +2, 0.16 eV at +1, 0.07 eV at 0, 0.17 eV at −1 and 0.02 eV at −2.", "The following capture's numbers are only for information, and aren't settled, since one of its two states isn't counted as stable. At a charge of 0 the defect can capture an electron from the conduction-band bottom, which frees 4.86 eV. The atoms then move, by 5.7 amu^½ Å in mass-weighted distance, and give 4.54 eV to phonons, so the emission peaks at 0.32 eV. Of that relaxation, 0.30 eV is the correction for the cell's size, mostly for the ions' polarisation beyond it. The motion and its forces are only those within the cell. By the forces that set off that motion, the phonons' mean energy is 47 meV, and so the Huang–Rhys factor is 97. That makes the band 1.09 eV wide at half its height in the cold, and 1.28 eV at 300 K. The two states' parabolas cross 0.01 eV up, which is the classical barrier to capture without light. Any error in DD-RSH-CAM's gap passes into these energies. This capture is at the level (0/−1), 2.26 eV above the valence-band top and 4.86 eV below the conduction-band bottom. That isn't among the levels above, since the state at a charge of −1 misses being stable by 0.13 eV where it comes nearest. In that state, with one unpaired electron and 84% of the atoms' spin on one O, it has 7 O at 2.09 to 2.55 Å, where Hf had 7 O at 2.03 to 2.25 Å.", "The search can miss holes that are trapped on separate anions, and the hybrid was given a further start for them only where its notes say so, on one choice of atoms. So a state with several holes may lie lower than any here, by some tenths of an eV or more, which would move or add levels on the valence band's side."]}, "run_times": ["HSE06 single point, with a search for lower states, in our DFT code, 2 runs (96 atoms): 19 to 20 s each on one H200.", "HSE06 relaxation, with a search for lower states, in our DFT code, 5 runs (96 atoms): 15 to 61 s each on one H200.", "HSE06 band edges of the host in our DFT code (12 atoms): 23 s on 16 vCPUs (AMD EPYC).", "HSE06 relaxation of the host's own cell in our DFT code (12 atoms): 108 s on 8 vCPUs (Intel Xeon).", "HSE06 band edges of the host in our DFT code (12 atoms): 85 s on 8 vCPUs (Intel Xeon).", "HSE06 relaxation, with a search for lower states, in our DFT code (96 atoms): 6,382 s on 8 vCPUs (Intel Xeon).", "DD-RSH-CAM single point, with a search for lower states, in our DFT code, 2 runs (96 atoms): 34 to 38 s each on one H200.", "DD-RSH-CAM relaxation, with a search for lower states, in our DFT code, 5 runs (96 atoms): 28 to 77 s each on one H200.", "DD-RSH-CAM band edges of the host in our DFT code (12 atoms): 36 s on 16 vCPUs (AMD EPYC).", "DD-RSH-CAM relaxation of the host's own cell in our DFT code (12 atoms): 129 s on 8 vCPUs (AMD EPYC).", "DD-RSH-CAM band edges of the host in our DFT code (12 atoms): 186 s on 8 vCPUs (Intel Xeon).", "DD-RSH-CAM relaxation, with a search for lower states, in our DFT code (96 atoms): 10,934 s on 8 vCPUs (Intel Xeon).", "HSE06 single point of a reference in our DFT code, 2 runs (2 atoms): 24 to 61 s each on 8 vCPUs (AMD EPYC).", "r²SCAN single point, with a search for lower states, in our DFT code, 4 runs (96 atoms): 86 to 171 s each on 8 vCPUs (AMD EPYC).", "r²SCAN single point of a reference in our DFT code, 2 runs (2 atoms): 4 to 7 s each on 8 vCPUs (AMD EPYC).", "G₀W₀ of the host in our DFT code (12 atoms): 14 s on 16 vCPUs (AMD EPYC).", "G₀W₀ of a doped supercell in our DFT code, 2 runs (96 atoms): 111 to 112 s each on 16 vCPUs (AMD EPYC)."]}